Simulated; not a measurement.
{"formula": "Rb3Ca2F7", "space_group": "I4/mmm", "property": "spin–orbit splittings at the band edges", "method": {"name": "r²SCAN with spin–orbit coupling", "program": "dft", "known_error": "In our tests on 11 semiconductors with no atom heavier than tellurium, r²SCAN's split-off energies were typically 5% under the measured ones (in Carrier and Wei, arXiv:cond-mat/0403409), while its gaps are usually too narrow, and its spin splittings have had only one test against measurement (Sakano et al., arXiv:1205.3005)."}, "notes": ["The bands, and so the gap, were made self-consistent with spin–orbit coupling, with no atom moved.", "The crystal has an inversion, which with time reversal keeps every level twofold, so no band's spins are split.", "Coordinates of k are in the reciprocal axes of the conventional cell.", "The remaining notes are on the crystal's structure and ground state.", "The gap of a halide in r²SCAN is typically 25 to 35% too narrow, by our tests."], "structure": {"cell": {"a": 4.437, "c": 22.869}, "sites": [["Rb", "2a", 0, 0, 0], ["Rb", "4e", 0, 0, 0.186], ["Ca", "4e", 0, 0, 0.4021], ["F", "2b", 0, 0, 0.5], ["F", "4e", 0, 0, 0.3048], ["F", "8g", 0, 0.5, 0.0963]], "relaxed_in": "r²SCAN", "starting_structure": "a calculated one, made by putting other elements into a structure from the Materials Project or the Crystallography Open Database and relaxing it with the learned potential PET-OMat"}, "values": {"r²SCAN_gap_without_the_coupling_eV": 6.96, "r²SCAN_gap_with_the_coupling_eV": 6.95, "valence_top_at": "zone-boundary point k = (0.5, 0.5, 0)", "conduction_bottom_at": "Γ", "valence_spin_splitting_meV": 0, "valence_spin_splitting_coefficient_α_eV_Å": 0, "conduction_spin_splitting_meV": 0, "conduction_spin_splitting_coefficient_α_eV_Å": 0}, "ground_state": {"method": "r²SCAN", "program": "dft", "energy_above_hull_meV_per_atom": 4, "magnetic_order": "none"}, "notes_on_the_results": {"notes": ["Without the coupling, neither edge is a threefold level that lies clear of the other bands, so no split-off energy is given."]}, "run_times": {"this_property": ["r²SCAN+SOC single point with band energies (12 atoms, 49 k-points, with a search for the band edges over many further k-points): 10 s on 16 vCPUs (AMD EPYC)."]}}